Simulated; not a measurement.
{"formula": "Sc6Mg2O", "space_group": "Fm-3m", "property": "optical response and colour of a metal", "method": {"name": "r²SCAN", "program": "dft", "known_error": "In our tests on 21 metals, its reflectance near 633 nm missed the measured one by 4 percentage points in the median, but by 19 to 28 in copper, TiN and AuAl₂, and in an earlier test by 38 in VN."}, "notes": ["The spectrum is that of independent particles, without local fields or spin–orbit coupling. The free electrons' damping isn't calculated, but taken as 0.1 eV. The transitions between bands are smeared by 0.1 eV, and their lifetimes, which would smooth peaks and dips, are left out.", "A reflectance is a flat surface's at normal incidence, and the colour is that of its mirror reflection in daylight. They and ε are means over polarisations. The film is free-standing and has that mean ε, and the sunlight is AM1.5G. The sphere is far smaller than the wavelength, and a value for a range is a mean over photon energy. The dip is the lowest clear local minimum from 390 to 750 nm, and its place is only rough.", "These are the figures of the magnetic order that is given, and can change much with that order. The plasma energy and colour can be far off if the moments are false.", "The lowest plasmon is taken as the first energy at which ε₁ rises through zero with an ε₂ under 2, or under 5 if that zero is sharp. The strongest peak of energy loss can lie far higher."], "caution": "The crystal's structure or ground state is in some doubt; see the notes after the results.", "values": {"unscreened_plasma_energy_of_free_electrons_eV": 2.56, "lowest_plasmon_eV": 3.7, "interband_onset_eV": null, "width_of_clear_window_above_plasmon_eV": 0.0, "reflectance_percent": {"450 nm": 40, "550 nm": 50, "633 nm": 61, "650 nm": 61}, "permittivity_at_633_nm": {"ε1": -7.4, "ε2": 13}, "dip_in_reflectance": {"wavelength_nm": 460, "reflectance_percent": 37}, "interband_ε2": {"0.5 eV": 62, "0.75 eV": 47, "1 eV": 36, "1.25 eV": 22, "1.5 eV": 19, "2 eV": 12, "3 eV": 9.1, "5 eV": 4.9}, "plasmonic_quality_−ε1/ε2_at_633_nm": 0.56, "colour_CIELAB": {"L*": 77, "a*": 7, "b*": 12, "C*": 13}, "sunlight_absorbed_by_an_opaque_piece_percent": 44, "daylight_through_a_10_nm_film_percent": 42, "absorption_of_a_small_sphere_in_water_um2_per_um3": {"400 to 700 nm": 25, "700 to 1350 nm": 6.3}, "mean_interband_ε2_from_800_to_2500_nm": 37}, "structure": {"cell": {"a": 9.096}, "sites": [["Sc", "24e", 0.245, 0, 0], ["Mg", "8c", 0.25, 0.25, 0.25], ["O", "4a", 0, 0, 0]], "relaxed_in": "r²SCAN", "starting_structure": "a calculated one from the Alexandria database"}, "ground_state": {"method": "r²SCAN", "program": "dft", "energy_above_hull_meV_per_atom": 52, "magnetic_order": "ferromagnetic", "kind_of_order_is_decided_in_this_method": false}, "notes_on_the_results": {"notes": ["The mean ε₁ first rises through zero at 0.31 eV, but with an ε₂ of 62 that is too damped to count as a plasmon. The lowest zero that is sharp, or has little loss, is the plasmon at 3.70 eV.", "Up to 8 eV, the mean ε₂ of the transitions between bands has local peaks of 67 at 0.6 eV, 11 at 2.8 eV, 7.8 at 4.1 eV and 4.9 at 6.9 eV. It is already over 1 at 0.3 eV, the lowest energy that is looked at, so no onset is given. It is over 1 at the plasmon, so no clear window, in which it would stay under 1, opens there.", "Between 0.5 and 5 eV, a small sphere of it in water absorbs with its most prominent peak at 3.59 eV, where its cross-section for each volume is 64 μm² per μm³ and ε is −1.3 + 5.0i. By 5 eV that cross-section has risen further, to 89. The sphere's plasmon needs ε₁ near −3.5 and a small ε₂.", "The remaining notes are on the crystal's structure and ground state.", "The magnetic order is undecided, since the lowest states are too close to rank with confidence. DFT often gives a metal weak moments that the real one lacks, so this one's may not be real."]}, "run_times": {"this_property": ["r²SCAN single point with independent-particle optics (9 atoms, 8×8×8 k-mesh, 84 empty bands, spin-polarised): 14 min on 4 vCPUs (AMD EPYC)."]}}